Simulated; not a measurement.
{"formula": "K2GeF6", "space_group": "P-3m1", "property": "relaxed structure and formation energy", "method": {"name": "r²SCAN", "program": "dft", "known_error": "On oxides and halides in our tests, it missed measured formation enthalpies by 0.07 eV per atom and volumes by 1% on average. Its competing phases and elements may have used one too. Put on one zero, their energies agreed within 0.13 meV per atom in nine of ten, but about one magnetic run in fifty ended in another state."}, "notes": ["A learned potential took the relaxation's first steps, and DFT finished it. No distortion of lower symmetry was looked for, except any that an order of spins or orbitals brings, so the crystal may be unstable against one.", "The hull is built from a list of measured and predicted phases of these elements, in the same method. Most of those were relaxed by a learned potential and then loosely by DFT, which in a few left the potential's cell as it was.", "The formation energy is relative to bcc K, diamond Ge and F₂ molecules.", "The gap of a halide in r²SCAN is typically 25 to 35% too narrow, by our tests."], "values": {"formation_energy_eV_per_atom": -3.001, "energy_above_hull_meV_per_atom": 0, "cohesive_energy_eV_per_atom": 4.21, "band_gap_eV": 7.27, "gap_is_direct": false, "least_direct_gap_eV": 7.3, "density_g_per_cm3": 3.5, "volume_Å3_per_atom": 13.97, "magnetic_order": "none", "dimensions_of_bonding": 3, "is_polar": false, "nearest_neighbours_Å": {"Ge–F": 1.81, "K–F": 2.82}, "neighbours": {"K": "12 F (3 at 2.82, 6 at 2.83 and 3 at 2.96 Å) [KF₁₂ anticuboctahedron]", "Ge": "6 F at 1.81 Å [GeF₆ octahedron]", "F": "1 Ge at 1.81 Å and 4 K (1 at 2.82, 2 at 2.83 and 1 at 2.96 Å)"}, "shortest_distances_of_other_pairs_Å": {"K–Ge": 3.52, "K–K": 3.73}, "lowest_mixture_of_other_formulas": [{"formula": "K3GeF7", "space_group": "P4/mbm", "share_of_atoms": 0.611, "formation_energy_eV_per_atom": -2.979, "structure_is_by_analogy": true}, {"formula": "KGeF5", "space_group": "P2_12_12_1", "share_of_atoms": 0.389, "formation_energy_eV_per_atom": -2.865, "structure_is_by_analogy": true}], "energy_above_that_mixture_meV_per_atom": -67}, "measured": ["Measured at an unlisted temperature: a = 5.620 Å and c = 4.650 Å (Hoard and Vincent, Journal of the American Chemical Society, 1939; COD 1010101). Cells that old were often given in kX units, and so may be 0.2% too short. The relaxed volume is 1.1% smaller. In the measured cell, the relaxed fractional coordinates put every atom within 0.06 Å of its measured place.", "The measured enthalpy of formation is −2.998 eV per atom, at 298 K, by solution calorimetry, taken here to be of the form with space group P-3m1 (Hopkins and Nelson, Journal of the Chemical Society, Dalton Transactions, 1984).", "The measured highest Raman-active phonon that isn't an LO mode is 630 cm⁻¹, by Raman scattering, on a powder (Butucelba, thesis, 1971).", "A measured enthalpy of formation is usually for about 298 K, and from the elements in their standard states. It includes zero-point motion and the heat that the compound and its elements take up from 0 K, which a calculated formation energy leaves out.", "Measured: density 3.32 g/cm³.", "Measured: formation enthalpy -2603 kJ/mol, or -2.998 eV per atom (at 298 K, by solution calorimetry).", "Measured: formation enthalpy -2603 kJ/mol (298 K).", "Measured: volume 14.13 Å³/atom (diffraction)."], "structure": {"cell": {"a": 5.61, "c": 4.614}, "sites": [["K", "2d", "1/3", "2/3", 0.2991], ["Ge", "1a", 0, 0, 0], ["F", "6i", 0.1539, 0.8461, 0.7805]], "relaxed_in": "r²SCAN", "before_relaxation": {"source": "a measured one from the Crystallography Open Database", "space_group": "P-3m1", "cell": {"a": 5.62, "c": 4.65}, "sites": [["K", "2d", "1/3", "2/3", 0.3], ["Ge", "1a", 0, 0, 0], ["F", "6i", 0.148, 0.852, 0.78]]}}, "notes_on_the_results": {"notes": ["Another structure of this formula, one from the Materials Project in space group P6_3mc, lies 3 meV per atom above the crystal, which counts as a tie, and its volume is about 3% larger.", "The relaxed crystal is itself among the listed phases, one from the Materials Project, and the Materials Project or the COD lists a sample in its space group.", "No moments survive from a start with parallel spins.", "The band gap is indirect, from a point near k = (0, 0.14, 0.3) to Γ. The least direct gap lies at Γ. Here k is in the reciprocal axes of the conventional cell."]}, "run_times": {"relaxation_and_ground_state": ["r²SCAN single point, 2 runs (9 atoms): 7 s (384 k-points) and 8 s (80 k-points, spin-polarised) on 4 vCPUs (AMD EPYC).", "r²SCAN relaxation (9 atoms, 80 k-points, 6 steps): 6 s on 4 vCPUs (AMD EPYC).", "r²SCAN single point with band energies, 2 runs (9 atoms, 80 k-points): 6 s (bands at 25 k-points) and 10 s (bands at 75 k-points) on 4 vCPUs (AMD EPYC).", "Together these used 2.5 vCPU-minutes."]}}